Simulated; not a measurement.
{"formula": "Ba5Re3O15Cl", "space_group": "P6_3cm", "property": "point defect", "of": {"defect": "O on Cl's site"}, "method": {"name": "r²SCAN supercell at one k-point, searched from several starting structures in PBEsol, corrected for its size, and set against HSE06's band edges", "program": "VASP 6.6.1, with our DFT code for the band edges and the permittivity, and pydefect 0.10.1 for the correction"}, "notes": ["Charges from +1 to −1 were calculated, in a supercell of 96 atoms whose images lie 11.0 Å apart. There, at one mean-value k-point, away from Γ, VASP relaxed nine defect structures with PBEsol, and then, with r²SCAN, the best at each charge that the defect held. A relaxation stops, often at its first step in the second functional, once it is predicted to gain under 4 meV more in the first or 8 meV in the second, and that gain is counted. One that runs out of steps may have up to 50 meV left. The size correction (after Kumagai and Oba) uses a static permittivity of 10.9 to 12.0 by axis.", "The band edges are HSE06's, by our DFT code, 4.1 eV apart. Aligned by the mean electrostatic potential, HSE06's valence-band top lies 0.75 eV below r²SCAN's, and its conduction-band bottom 0.34 eV above r²SCAN's, whose gap is 3.01 eV with the supercell's settings. These values leave out spin–orbit coupling, which narrows the ground state's gap by 0.03 eV. Unless it is said below, a deep level stays put while those edges move, so its depth changes by that edge's shift.", "Only the nearest neighbours are listed, so longer bonds may be left out.", "The remaining notes are on the crystal's structure and ground state.", "The gap in r²SCAN is typically 20 to 30% too narrow, by our tests."], "caution": "Some of these results are doubtful; see the notes after them.", "values": {"stable_charges": null, "transition_levels": null, "formation_energy_with_fermi_level_at_valence_band_top_eV": null, "formation_energy_with_fermi_level_in_mid_gap_eV": null}, "structure": {"cell": {"a": 10.963, "c": 7.811}, "sites": [["Ba", "4b", "1/3", "2/3", 0], ["Ba", "6c", 0.2632, 0, 0.2396], ["Re", "6c", 0.3916, 0, 0.7946], ["O", "6c", 0.2965, 0, 0.6165], ["O", "12d", 0.1304, 0.5527, 0.2551], ["O", "12d", 0.1316, 0.3897, 0.9353], ["Cl", "2a", 0, 0, 0.4565]], "relaxed_in": "r²SCAN", "starting_structure": "a calculated one from the Materials Project"}, "ground_state": {"method": "r²SCAN", "program": "our DFT code", "energy_above_hull_meV_per_atom": 0, "magnetic_order": "none"}, "notes_on_the_results": {"notes": ["The defect's levels aren't settled, since at a charge of +1 a run didn't finish or didn't settle.", "The study goes on without counting those runs of the defect, so none of the numbers below is settled. That leaves no calculated state at a charge of +1, though one there may be stable. It may lie far lower, so any formation energy below may be far too high, and any charge beyond those that were calculated is a guess. As the Fermi level rises through the gap, the defect's charge goes from 0 to −1. (0/−1) lies 2.80 eV above the valence-band top and 1.30 eV below the conduction-band bottom. A missing state could only deepen the acceptor level.", "At a charge of −1, it has 3 Ba at 2.56 Å, 1 Cl at 3.27 Å and 6 O at 3.87 Å, where Cl had 6 Ba at 3.35 to 3.64 Å, 9 O at 3.48 to 3.77 Å and 2 Cl at 3.91 Å (of which 3 Ba are now 4.32 Å away, 3 O are now 3.88 Å away and 1 Cl is now 4.67 Å away), and lies 1.0 Å off the site. At a charge of 0, with one unpaired electron and 93% of the atoms' spin on one O, it has 3 Ba at 2.84 Å, 1 Cl at 2.94 Å and 6 O at 3.86 Å, where Cl had 6 Ba at 3.35 to 3.64 Å, 9 O at 3.48 to 3.77 Å and 2 Cl at 3.91 Å (of which 3 Ba are now 4.41 Å away, 3 O are now 3.88 Å away and 1 Cl is now 4.70 Å away), and lies 1.1 Å off the site.", "Formation energy, not settled: −0.17 eV with the Fermi level in mid-gap (−0.17 eV at the valence-band top and −1.46 eV at the conduction-band bottom), under the conditions of growth that favour the defect most, with chemical potentials, counted from the elements at 0 K, of −1.10 eV for O and −3.89 eV for Cl, in equilibrium with solid Ba₅Re₃O₁₆ from the Materials Project. Under the conditions that favour it least, it costs 3.10 eV more. Where the energy is below zero, the defect would form until it had moved the Fermi level.", "At a charge of −1 the defect can capture a hole from the valence-band top, which frees 2.80 eV. Its luminescence isn't settled, since its levels aren't, so these numbers are only for information. The atoms then move, by 6.5 amu^½ Å in mass-weighted distance, and give 1.24 eV to phonons, so the emission peaks at 1.57 eV. Of that relaxation, 0.30 eV is the correction for the cell's size, mostly for the ions' polarisation beyond it. The motion and its forces are only those within the cell. By the forces that set off that motion, the phonons' mean energy is 25 meV, and so the Huang–Rhys factor is 50. That makes the band 0.41 eV wide at half its height in the cold, and 0.62 eV at 300 K. The two states' parabolas cross 0.50 eV up, which is the classical barrier to capture without light. Any error in HSE06's gap passes into these energies.", "At a charge of +1 at least one starting structure didn't settle, or rearranged the whole cell, and is left out."], "on_the_method": {"known_error": "This sort of defect wasn't checked systematically, but donors' levels deeper than 0.1 eV were 0.4 eV from measured ones on average, and anion vacancies' 0.6 eV; formation energies were 0.5 eV off for Schottky and Frenkel pairs, nearly all in halides, and a like calculation of neutral oxygen vacancies was 0.8 eV off."}}, "run_times": {"this_property": ["Our DFT code, r²SCAN single point (48 atoms, 3×3×3 k-mesh): 29 s on 4 vCPUs (AMD EPYC 9R45).", "Our DFT code, HSE06 single point with band energies (48 atoms, 12 k-points, bands at 1 k-point): 3.5 min on 32 vCPUs (Intel Xeon).", "Our DFT code, r²SCAN single point with band energies (48 atoms, 36 k-points, bands at 4 k-points): 27 s on 16 vCPUs (Intel Xeon).", "Our DFT code, r²SCAN DFPT Γ-point phonons, permittivity and Born charges with their ground state (48 atoms, 3×3×3 k-mesh, further k-points of its own for the field's response): 11 s on one H100 GPU.", "pydefect, finite-size charge corrections, 5 runs: 2 to 3 s each on 4 vCPUs (AMD EPYC), summing to 13 s.", "Its runs, timed or not, include those on the perfect crystal, and any on an element, but not those behind its hull of competing phases."]}}